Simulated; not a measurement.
{"material": "amorphous Al₇₆B₁₈Si₆ oxide", "nominal_atomic_percent": {"Al": 30.04, "B": 7.11, "O": 60.47, "Si": 2.37}, "how_its_cells_were_made": "The learned potential PET-MAD-S 1.6 cooled 6 melts of about 99 atoms (starting temperature 3200 to 3700 K) at 87 to 100 K/ps, with its pressure corrected to DFT's, to 45% of their starting temperature, and then to 300 K in a few ps. VASP, in r²SCAN+rVV10 without spin, then relaxed each glass's atoms and volume at 0 K. Springs kept the hot anions from pairing. So fast a quench leaves more disorder than a real glass has, and the composition may really crystallise or unmix.", "cells": 6, "density": {"method": "The volume that VASP's r²SCAN+rVV10 gave after the learned potential's quench.", "known_error": "It was 4% from the measured density (root mean square) in 45 oxide glasses and dense films.", "g_per_cm3": 3.0}, "thermal_conductivity": {"method": "Calculated by the harmonic theory of Allen and Feldman, in r²SCAN+rVV10 without spin, by our plane-wave PAW DFT code. That relaxed each cell's atoms again at its volume, to 0.003 eV/Å, and found its force constants by perturbation theory, at 500 eV and Γ. They were interpolated to 4×4×4 wavevectors, with the long-ranged forces of the Born charges. A mode's diffusivity sums its couplings to the others by the heat flux, and we gave that sum's delta function a Gaussian's standard deviation of 1.6 to 1.7 meV, which is four spacings of the lower half of the modes. The modes have Bose–Einstein statistics, and the structure is frozen at every temperature. Anharmonicity, the long free paths of sound waves, any electrons' heat and a film's interfaces are left out.", "known_error": "It usually reads low, and it failed its check on films. For about 55 bulk oxide glasses at room temperature, it gave a median 0.8 of the measured value, and 0.65 to 1.1 for eight in ten. About a quarter of those were measured as diffusivities, which we multiplied by our own heat capacities. For 19 oxide and nitride films the median was 0.8 too, but that range was 0.5 to 1.6, and it predicted the changes between one laboratory's films no better than assuming none. In–Zn and In–Ga–Zn oxides read 0.45 to 0.75, and no oxide of Hf or Zr could be checked. Other temperatures are nearly unchecked, and the cold values can be much lower still, as Si₃N₄'s was at 100 K.", "numerical_tests": "In tests on three to fourteen oxide cells each, other k-points, a higher cutoff or HSE06 moved the value at 300 K by under 2%. Twice the atoms moved Al₂O₃'s by 2%, and SiO₂'s by −1 ± 8%. VASP's force constants, with our own sum, agreed within 3% in two cells.", "cautions": ["Some of these results are doubtful; see the notes after them."], "at_300_k_w_per_m_k": 1.31, "its_standard_error_over_the_cells": 0.03, "by_cell_at_300_k_w_per_m_k": {"1": 1.34, "2": 1.31, "3": 1.4, "4": 1.26, "5": 1.32, "6": 1.22}, "thermal_diffusivity_at_300_k_mm2_per_s": 0.551, "by_temperature_w_per_m_k": {"100 K": 0.508, "150 K": 0.797, "200 K": 1.02, "250 K": 1.19, "300 K": 1.31, "400 K": 1.47, "500 K": 1.56, "600 K": 1.62}, "notes_on_the_results": {"cautions": ["In cells 1 and 4, halving or doubling the Gaussian changes the value at 100 K by 11%."]}}, "minimum_thermal_conductivity": {"method": "Cahill and Pohl's formula, for comparison, with the speeds of sound from Voigt's averages of VASP's r²SCAN+rVV10 elastic constants. For those a learned potential proposed how the ions follow a strain.", "known_error": "For about 75 oxides and nitrides, the value at 300 K was a median 1.0 times the measured one, and 0.7 to 1.6 for eight in ten. Such cells' Young's moduli average about a fifth under the measured ones, so the speeds are probably a tenth low.", "longitudinal_and_transverse_speeds_km_per_s": [7.87, 4.39], "at_300_k_w_per_m_k": 1.4, "at_high_temperature_w_per_m_k": 1.9}, "thermodynamics": {"method": "Our harmonic sums over the same r²SCAN+rVV10 modes of our DFT code, at constant volume.", "known_error": "They weren't checked against measurements. They leave out anharmonicity, expansion, the glass transition and the configurational entropy.", "heat_capacity_j_per_g_k": {"100 K": 0.227, "150 K": 0.4, "200 K": 0.556, "250 K": 0.687, "300 K": 0.793, "400 K": 0.945, "500 K": 1.04, "600 K": 1.11}, "vibrational_entropy_at_300_k_j_per_k_and_mole_of_atoms": 12.5, "zero_point_energy_mev_per_atom": 99.4}, "vibrations": {"method": "Our sums over the same harmonic r²SCAN+rVV10 modes and Allen–Feldman diffusivities of our DFT code, with the cells pooled. A participation ratio is 1 where all atoms share a mode's energy equally.", "known_error": "They weren't checked against measurements. In four cells of various glasses, VASP's wavenumbers agreed within about 5 cm⁻¹ (root mean square). So small a cell describes the lowest band poorly, and overstates a localised mode's participation ratio.", "columns": ["per cent of the modes", "their mean diffusivity in mm²/s", "per cent of the conductivity at 300 K", "their mean participation ratio at Γ", "per cent of the infrared intensity at Γ, by the Born charges of every cell"], "by_wavenumber_per_cm": {"0 to 100": [2.2, 1.345, 8.8, 0.33, 0.3], "100 to 200": [10.3, 0.745, 21.8, 0.45, 1.4], "200 to 300": [13.3, 0.634, 22.2, 0.48, 3.5], "300 to 400": [13.6, 0.567, 18.2, 0.47, 6.3], "400 to 500": [11.3, 0.5, 11.6, 0.46, 9.9], "500 to 600": [10.7, 0.419, 7.7, 0.42, 11.9], "600 to 700": [11.0, 0.299, 4.6, 0.36, 16.8], "700 to 800": [9.6, 0.261, 2.8, 0.3, 14.3], "800 to 900": [6.4, 0.256, 1.4, 0.22, 9.8], "900 to 1000": [4.3, 0.155, 0.5, 0.13, 4.9], "1000 to 1100": [2.3, 0.074, 0.1, 0.07, 3.5], "1100 to 1200": [1.6, 0.094, 0.1, 0.04, 4.3], "1200 to 1300": [1.3, 0.105, 0.0, 0.04, 4.2], "1300 to 1400": [0.7, 0.068, 0.0, 0.03, 2.7], "1400 to 1500": [1.1, 0.089, 0.0, 0.03, 4.9], "1500 to 1600": [0.3, 0.056, 0.0, 0.02, 1.2]}}, "dielectric_response": {"method": "Perturbation theory in r²SCAN+rVV10 by our DFT code, on a shifted 2×2×2 mesh, with the ions' part from the harmonic modes at Γ. One soft mode can dominate that part in a cell, so these are medians over every cell.", "known_error": "These weren't themselves checked against measurements. In 356 oxide cells both constants were a median 2% above those of a method in VASP, whose static constant erred by about 25% against measured oxides. That one was 1.6 to 1.8 times too high for five of nine films with much La or Zr, and only 0.4 to 0.6 of the four highest measured constants, those of Nb₂O₅, SrTa₂O₆, LaLuO₃ and a bismuth borate.", "electronic_dielectric_constant": 2.72, "static_dielectric_constant": 7.5, "mean_born_charges_e": {"Al": 2.78, "B": 2.26, "O": -1.77, "Si": 3.2}}, "run_times": ["r²SCAN+rVV10 relaxation, perturbation theory with a field and Allen–Feldman sums in our DFT code, 6 runs (96 to 101 atoms): 307 to 402 s each on 16 vCPUs (AMD EPYC, Intel Xeon)."]}